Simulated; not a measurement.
{"formula": "Al3Sn(BO3)4", "space_group": "R32", "property": "dielectric response", "method": {"name": "r²SCAN finite displacements for the vibrations and the Born charges, by forces and Berry phases, and HSE06 perturbation theory for the electronic permittivity, at 0 K, in its magnetic order", "program": "dft", "known_error": "In our tests of this method on magnetic insulators in which HSE06 gave a value, most of them with a U, the electronic permittivity was typically 5% from the measured one (12 crystals, whose mean errors reached 10%), and the static one typically 7% (15, many measured at room temperature, whose mean errors reached 21%)."}, "notes": ["Perturbation theory here doesn't take r²SCAN with spin, so the electronic permittivity is HSE06's, on the same structure.", "The indices and the reflectance, at normal incidence, hold well below the gap and above the vibrations, and the polarisability is by Clausius and Mossotti's relation. A single permittivity is a mean over directions, and the single index and the reflectance follow from the mean electronic permittivity. The principal indices are listed lowest first, and the birefringence is their spread.", "Tensors have x along a and y in the plane of a and b, and a Born tensor is that of the atom at its site's listed position, with a row for each direction of the field. An element's sites are numbered in the structure's order.", "The listed frequencies are harmonic, at Γ and transverse, with each degenerate set given once. Stability away from Γ wasn't calculated.", "The static permittivity is for a cell that keeps its shape, so it leaves out any part from a piezoelectric strain.", "The values leave out spin–orbit coupling.", "The remaining notes are on the crystal's structure and ground state.", "r²SCAN can choose the wrong magnetic order, or give one to a crystal that really has none."], "caution": "Some of these results are doubtful; see the notes after them.", "structure": {"cell": {"a": 9.305, "c": 7.185}, "sites": [["Al", "9d", 0.5569, 0, 0], ["Sn", "3a", 0, 0, 0], ["B", "3b", 0, 0, 0.5], ["B", "9e", 0.4446, 0, 0.5], ["O", "9e", 0.5918, 0, 0.5], ["O", "9e", 0.8515, 0, 0.5], ["O", "18f", 0.0335, 0.2185, 0.1867]], "relaxed_in": "r²SCAN", "starting_structure": "a calculated one from the Alexandria database"}, "values": {"static_permittivity": 14.7, "electronic_permittivity": 3.87, "ionic_permittivity": 10.8, "refractive_index": 1.97, "principal_refractive_indices": [1.9, 1.999, 1.999], "birefringence": 0.099, "reflectance_below_the_gap": 0.106, "electronic_polarisability_Å3_per_formula_unit": 20.9, "static_permittivity_tensor": [[13.1, 0, 0], [0, 13.1, 0], [0, 0, 17.8]], "electronic_permittivity_tensor": [[3.99, 0, 0], [0, 3.99, 0], [0, 0, 3.61]], "born_charges_e": [{"site": "Al", "mean": 3.26, "tensor": [[3.09, 0, 0], [0, 3.41, 0.31], [0, 0.17, 3.29]]}, {"site": "Sn", "mean": 4.3, "tensor": [[4.37, 0, 0], [0, 4.37, 0], [0, 0, 4.16]]}, {"site": "B1", "mean": 2.31, "tensor": [[2.86, 0, 0], [0, 2.86, 0], [0, 0, 1.2]]}, {"site": "B2", "mean": 2.25, "tensor": [[2.22, 0, 0], [0, 3.48, 0.24], [0, -0.43, 1.06]]}, {"site": "O1", "mean": -1.83, "tensor": [[-2.39, 0, 0], [0, -1.73, -0.09], [0, -0.04, -1.38]]}, {"site": "O2", "mean": -1.84, "tensor": [[-2.64, 0, 0], [0, -1.41, -0.25], [0, -0.17, -1.47]]}, {"site": "O3", "mean": -2.02, "tensor": [[-2.59, 0.24, -0.05], [0.32, -1.84, -0.63], [0.16, -0.61, -1.64]]}], "infrared_active_frequencies_cm-1": [91, 105, 117, 219, 241, 259, 272, 280, 308, 329, 360, 375, 384, 422, 456, 480, 488, 493, 517, 601, 654, 665, 670, 699, 736, 769, 990, 1260, 1290, 1293, 1318], "permittivity_that_each_adds": [1.28, 2.04, 2.64, 0.17, 0.06, 0.03, 0.3, 0.25, 0.1, 0.49, 0.21, 0.43, 0.07, 0.04, 0.12, 0.4, 1.06, 0.08, 0.0, 0.04, 0.04, 0.29, 0.0, 0.04, 0.04, 0.05, 0.01, 0.29, 0.24, 0.0, 0.02], "other_optical_frequencies_cm-1": [257, 379, 546, 637, 969, 1018, 1330], "highest_polar_longitudinal_frequency_cm-1": 1422}, "ground_state": {"method": "r²SCAN", "program": "dft", "energy_above_hull_meV_per_atom": 56, "magnetic_order": "antiferromagnetic"}, "notes_on_the_results": {"notes": ["Of the 10.8 that the ions add to the mean permittivity, 2.64 comes from the vibration at 117 cm⁻¹ (kinetic energy 68% Sn and 19% O), 2.04 from that at 105 cm⁻¹ (70% Sn and 20% O) and 1.28 from that at 91 cm⁻¹ (90% O). The polar vibrations' mean frequency, weighted by what each adds and taken over inverse squares, is 138 cm⁻¹.", "The lowest optical vibration's kinetic energy is 90% O, and the highest one's 71% B and 28% O.", "Where the gap without exact exchange is narrow or closed, as it is here, HSE06's electronic permittivity can be far off.", "Whether it has a gap depends on its magnetic state, since it is a metal in at least one other that was tried.", "A comparison in PBEsol, on the crystal relaxed again, gave no result. In PBEsol the gap is only 0.07 eV, under our limit of 0.1 eV, below which the response to a field may not be converged. That relaxation, and any run in PBEsol with phonons or Berry phases, count in this record's times, but not in its values.", "The remaining notes are on the crystal's structure and ground state.", "In r²SCAN, a gap as narrow as this crystal's is often half the real one, or less.", "By the formula's charges, its Sn has a partly filled s shell, so in the real crystal those ions may split into two valences, and have no moments. In our tests the lowest forms of BaBiO₃, SrBiO₃ and BiO₂ had two Bi sites and no moments."]}, "run_times": {"this_property": ["r²SCAN finite-difference Γ-point phonons with their ground state (80 atoms, 4×4×4 k-mesh, spin-polarised): 82 min on 16 vCPUs (Intel Xeon).", "r²SCAN single point with Berry-phase polarisation, 41 runs (80 atoms, 4×4×4 k-mesh, spin-polarised): 34 s to 4.6 min each on 16 vCPUs (Intel Xeon), summing to 1.8 h.", "HSE06 single point (80 atoms, 16 k-points, spin-polarised): 5.6 min on 16 vCPUs (Intel Xeon).", "HSE06 DFPT permittivity and Born charges with their ground state (80 atoms, 16 k-points, further k-points of its own for the field's response, spin-polarised): 36 min on 32 vCPUs (Intel Xeon).", "PBEsol single point (80 atoms, 16 k-points, spin-polarised): 9 s on 16 vCPUs (Intel Xeon).", "PBEsol relaxation, 3 runs (80 atoms, spin-polarised): from 71 s (4×4×4 k-mesh, 3 steps) to 89 s (162 k-points, 2 steps) on 16 vCPUs (Intel Xeon), summing to 4.0 min.", "PBEsol single point with band energies, 3 runs (80 atoms, 162 k-points, spin-polarised): from 93 s (bands at 30 k-points) to 3.4 min (bands at 45 k-points) on 16 vCPUs (Intel Xeon), summing to 7.0 min.", "Together these used 75 vCPU-hours."]}}